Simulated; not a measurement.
{"formula": "Tl2Y2PaS6", "space_group": "C2/m", "property": "refractive index and optical absorption", "method": {"name": "r²SCAN+rVV10 by independent particles, moved to HSE06's gap, without excitons, local fields, phonons or spin–orbit coupling", "program": "dft", "known_error": "We have no test on magnets, and in our tests on 54 other crystals with direct gaps over 1.2 eV, it missed the refractive index measured below the gap by 3% on average."}, "notes": ["Spin–orbit coupling, which is left out, splits a partly filled f shell, and may change the gap and this spectrum markedly.", "The onsets share the error of HSE06's gap. We have no test on such magnets, and in our tests on four magnetic dioxides of actinides HSE06 missed the measured gap by 0.3 eV on average.", "Coordinates of k are in the reciprocal axes of the conventional cell.", "The remaining notes are on the crystal's structure and ground state.", "Few compounds of Pa have been made, so a missing competing phase is likelier than usual.", "A partly filled 5f shell has several states in r²SCAN, and a calculation can end in one that is up to 0.1 eV per atom above the lowest, with another gap and another ranking of the magnetic orders.", "r²SCAN puts the filled 5f levels of protactinium too high and the empty ones too low, so the real gap may be much wider than r²SCAN's.", "With spin–orbit coupling a gap in r²SCAN+rVV10 is usually too narrow, so it needn't be nearer the real one than the gap without.", "r²SCAN+rVV10 can choose the wrong magnetic order, or give one to a crystal that really has none."], "caution": "Some of these results are doubtful; see the notes after them.", "values": {"refractive_index_at_long_wavelengths": 2.34, "electronic_permittivity": 5.45, "refractive_index_at_589_nm": 2.72, "refractive_index_at_589_nm_by_polarisation": {"perpendicular to the ab plane": 2.46, "along a": 2.82, "along b": 2.85}, "birefringence_at_long_wavelengths": 0.061, "birefringence_at_589_nm": 0.391, "abbe_number": null, "onset_of_direct_absorption_at_1_per_μm_eV": 2.09, "onset_above_band_gap_eV": 0.04, "onset_of_direct_absorption_at_10_per_μm_eV": 2.2, "direct_absorption_at_589_nm_per_μm": 1.9, "efficiency_of_an_ideal_solar_cell_0.5_μm_thick_by_direct_absorption_percent": 17.3}, "structure": {"cell": {"a": 6.936, "b": 12.026, "c": 7.816, "beta": 107.35}, "sites": [["Tl", "4g", 0, 0.1677, 0], ["Y", "4h", 0, 0.3336, 0.5], ["Pa", "2c", 0, 0, 0.5], ["S", "4i", 0.2639, 0, 0.3014], ["S", "8j", 0.2309, 0.1666, 0.6975]], "relaxed_in": "r²SCAN+rVV10", "starting_structure": "a calculated one from the Alexandria database"}, "ground_state": {"method": "r²SCAN+rVV10", "program": "dft", "energy_above_hull_meV_per_atom": 38, "magnetic_order": "ferromagnetic", "kind_of_order_is_decided_in_this_method": false}, "notes_on_the_results": {"notes": ["Every transition is moved up by 1.37 eV, which makes the least direct gap 2.06 eV, as in HSE06. That is also its band gap, to within 0.02 eV.", "The transition across r²SCAN+rVV10's least direct gap, at a point near k = (0.14, 1, −0.25), is weak: its Kane energy 2|p|²/m is 0.02 eV, as a mean over polarisations. The first transition at that point whose mean Kane energy is 1 eV or more lies 2.68 eV higher.", "The polarisations' onsets lie close together: their spread, from where one reaches 1 per μm to where all do, is 0.06 eV.", "Up to 9 eV, the mean ε₂, smoothed by 0.1 eV, has peaks of 1.5 at 2.2 eV, 0.35 at 3.2 eV and 9.9 at 6.6 eV.", "Light of 589 nm lies above the direct gap, so the index there is the real part of a complex one, which we haven't tested and which can change fast with the wavelength. The mean index doesn't rise from 656 nm to 486, where it is 2.49 and 2.38, so it has no Abbe number.", "Sunlight (AM1.5G) offers 13.5 mA/cm² above the band gap of 2.05 eV, of which a film 500 nm thick on a mirror, with no reflection at its front, absorbs 10.8. With only the radiative loss of a perfect absorber with that gap, a film's efficiency would be 17.3%. That is as uncertain as the absorption near the edge.", "The shift exceeds the gap that it corrects, so the strength of the absorption near the edge is uncertain. Where that absorption is strong, the index is uncertain too, even at long wavelengths. In a magnet one shift for all transitions is crude, and those within an ion's own shell, which colour many such crystals, are missing. With Tl and Pa, spin–orbit coupling could lower the edge by anything from almost nothing to about 1.2 eV, and no value from this spectrum is corrected for that. If p, d or f levels of Tl and Pa form a band edge, spin–orbit coupling mixes them, which can brighten a weak or forbidden transition, though not one that parity forbids. r²SCAN+rVV10 misplaces the f levels of Pa, so the transitions from or to them are unreliable.", "The remaining notes are on the crystal's structure and ground state.", "The ground state's moments on protactinium are the spins alone, without the orbital moments that spin–orbit coupling brings. The real moments on protactinium, and their order, may be quite different, or they may vanish.", "The magnetic order is undecided, since the lowest states are too close to rank with confidence."]}, "run_times": {"this_property": ["HSE06 single point with band energies, 2 runs (11 atoms, 3×3×3 k-mesh, bands at 7 k-points, spin-polarised): 3.2 to 4.7 min each on 16 vCPUs (Intel Xeon).", "PBEsol+U single point, 2 runs (11 atoms, 12 k-points, spin-polarised): 13 to 41 s each on 4 vCPUs (Intel Xeon).", "PBEsol+U search for the lowest filling of the orbitals (11 atoms, 12 k-points, spin-polarised, light settings): 35 s on 4 vCPUs (Intel Xeon).", "r²SCAN+rVV10 single point with independent-particle optics, 2 runs (11 atoms, 160 k-points, spin-polarised): 38 s (1 k-point for the optics, 40 empty bands) and 12 min (78 empty bands, k·p interpolation between the k-points) on 16 vCPUs (Intel Xeon).", "Together these used 5.5 vCPU-hours."]}}